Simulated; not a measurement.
{"formula": "TiNiPd6", "space_group": "P4/mmm", "property": "Bader charges", "method": {"name": "r²SCAN, with Bader's analysis of the density", "program": "our DFT code", "known_error": "In our tests on over 100 crystals, our DFT code's and VASP's mean charges of an element differed by 0.01 e in the median, and by about 0.3 e at most, in perchlorates, where our DFT code's match a calculation with all the electrons."}, "notes": ["A Bader charge is not an oxidation state: in a salt it's usually smaller, and in an alloy it also counts how the atoms share the space.", "Our own script averages the atoms' charges, and gives any maximum of the density on a bond between two like atoms of a non-metal or metalloid to those atoms.", "Electrons between the atoms, as in an electride, count as an atom's unless the density has a maximum there.", "The remaining notes are on the crystal's structure and ground state.", "A non-collinear magnetic order, of which none was calculated, may be lower.", "r²SCAN can give a metal moments that are too large, or that the real one lacks, and can choose the wrong order."], "structure": {"cell": {"a": 5.478, "c": 3.858}, "sites": [["Ti", "1a", 0, 0, 0], ["Ni", "1c", 0.5, 0.5, 0], ["Pd", "2f", 0, 0.5, 0], ["Pd", "4k", 0.2497, 0.2497, 0.5]], "relaxed_in": "r²SCAN", "starting_structure": "a calculated one from the Alexandria database"}, "values": {"mean_charges_e": {"Ti": 1.61, "Ni": 0.4, "Pd": -0.33}, "mean_basin_volumes_Å3": {"Ti": 9.4, "Ni": 11.5, "Pd": 15.8}}, "ground_state": {"method": "r²SCAN", "program": "our DFT code", "energy_above_hull_meV_per_atom": 42, "magnetic_order": "antiferromagnetic"}, "run_times": {"this_property": ["Our DFT code, r²SCAN single point with Bader charges (16 atoms, 400 k-points, spin-polarised): 39 s on 16 vCPUs (AMD EPYC)."]}}